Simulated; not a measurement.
{"formula": "C10H17Br2N3", "space_group": "P2_1", "property": "spin–orbit splittings at the band edges", "method": {"name": "r²SCAN with spin–orbit coupling", "program": "dft", "known_error": "In our tests on 11 semiconductors with no atom heavier than tellurium, r²SCAN's split-off energies were typically 5% under the measured ones (in Carrier and Wei, arXiv:cond-mat/0403409), while its gaps are usually too narrow, and its spin splittings have had only one test against measurement (Sakano et al., arXiv:1205.3005)."}, "notes": ["The bands, and so the gap, were made self-consistent with spin–orbit coupling, with no atom moved.", "Coordinates of k are in the reciprocal axes of the conventional cell.", "The remaining notes are on the crystal's structure and ground state.", "In a crystal of molecules, the gap in r²SCAN+rVV10 was typically 35 to 45% narrower than by G₀W₀ in our tests."], "structure": {"cell": {"a": 10.422, "b": 6.007, "c": 10.599, "beta": 107.21}, "sites": [["C", "2a", 0.0073, -0.024, 0.1161], ["C", "2a", 0.0329, 0.1727, 0.1914], ["C", "2a", 0.0718, 0.7774, 0.7816], ["C", "2a", 0.12, 0.3918, 0.9256], ["C", "2a", 0.2266, 0.5, 0.8936], ["C", "2a", 0.2792, 0.7717, 0.4376], ["C", "2a", 0.307, 0.8238, 0.7949], ["C", "2a", 0.3397, 0.7518, 0.6708], ["C", "2a", 0.3993, 0.9276, 0.487], ["C", "2a", 0.4452, 0.9019, 0.6389], ["H", "2a", 0.0613, 0.9311, 0.7258], ["H", "2a", 0.0895, 0.8919, 0.0925], ["H", "2a", 0.1331, 0.2412, 0.2273], ["H", "2a", 0.1446, 0.2399, 0.9827], ["H", "2a", 0.1571, 0.6313, 0.544], ["H", "2a", 0.1686, 0.915, 0.55], ["H", "2a", 0.2035, 0.8283, 0.3489], ["H", "2a", 0.2751, 0.9976, 0.7855], ["H", "2a", 0.3087, 0.6015, 0.4231], ["H", "2a", 0.3623, 0.2743, 0.9887], ["H", "2a", 0.3712, 0.5775, 0.6775], ["H", "2a", 0.3667, 0.0979, 0.4595], ["H", "2a", 0.397, 0.8118, 0.8793], ["H", "2a", 0.4292, 0.4658, 0.9016], ["H", "2a", 0.4493, 0.0636, 0.6873], ["H", "2a", 0.4769, 0.8871, 0.4408], ["H", "2a", 0.4564, 0.3244, 0.3226], ["N", "2a", 0.1995, 0.6947, 0.8243], ["N", "2a", 0.2207, 0.7667, 0.5501], ["N", "2a", 0.3495, 0.4147, 0.9318], ["Br", "2a", 0.1231, 0.2701, 0.5739], ["Br", "2a", 0.3614, 0.9659, 0.1334]], "relaxed_in": "r²SCAN+rVV10", "starting_structure": "a measured one from the Crystallography Open Database"}, "values": {"r²SCAN_gap_without_the_coupling_eV": 3.2, "r²SCAN_gap_with_the_coupling_eV": 3.16, "valence_top_at": "near k = (0.5, 0.08, 0)", "conduction_bottom_at": "near k = (0.13, 0.46, 0.12)", "valence_spin_splitting_meV": 19, "valence_spin_splitting_coefficient_α_eV_Å": 0.13, "conduction_spin_splitting_meV": 0}, "ground_state": {"method": "r²SCAN+rVV10", "program": "dft", "energy_above_hull_meV_per_atom": 139, "magnetic_order": "none"}, "notes_on_the_results": {"notes": ["Without the coupling, neither edge is a threefold level that lies clear of the other bands, so no split-off energy is given.", "Spins at the valence edge: the band's two branches lie 19 meV apart. The edge lies 0.087 Å⁻¹ from the zone-boundary point k = (0.5, 0, 0), where time reversal makes them meet, and 7.2 meV higher than the band there. Near that point they part by 2αk, with a linear coefficient α of 0.13 eV Å along [0 1 0], under 0.05 along [3 0 −1], and next to nothing at right angles to both. The spins turn the opposite way to k as k goes round the point, in Dresselhaus's pattern. Their component along any one axis makes up at most 86% of their squared length, with each direction of k weighted by its splitting squared. Rashba's pattern makes up 2% of the spins' squared length, with the same weights.", "Spins at the conduction edge: the band's two branches lie within 1 meV of each other. The edge lies 0.133 Å⁻¹ from the zone-boundary point k = (0, 0.5, 0), where time reversal makes them meet, and 4.9 meV lower than the band there. That is more than the splitting, so the edge has been moved by something else, and no linear coefficient describes it.", "The remaining notes are on the crystal's structure and ground state.", "Its volume ends 6% smaller than in the measured structure from which it began. The calculation leaves out thermal and zero-point expansion."]}, "run_times": {"this_property": ["r²SCAN single point, 2 runs (64 atoms): 25 s (16 k-points) and 41 s (54 k-points) on 16 vCPUs (Intel Xeon).", "r²SCAN single point with band energies, 3 runs (64 atoms, 16 k-points): from 27 s (bands at 8 k-points) to 62 s (bands at 51 k-points) on 16 vCPUs (Intel Xeon), summing to 2.3 min.", "r²SCAN+SOC single point with band energies (64 atoms, 16 k-points, with a search for the band edges over many further k-points): 3.9 min on 16 vCPUs (Intel Xeon).", "Together these used 1.9 vCPU-hours."]}}